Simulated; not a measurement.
{"formula": "CdCl2", "space_group": "R-3m", "property": "the optical frequencies, with the atoms that move in each", "method": {"name": "lattice dynamics at Γ, starting from the crystal as relaxed in LAK", "program": "VASP 6.6.1", "run_in": "LAK", "as_run": ["VASP calculated the vibrations at Γ from displacements in LAK, for the relaxed crystal."], "in_general": "The harmonic frequencies at the zone centre of the primitive cell are calculated in the ground state's own method and magnetic order, for a metal or an insulator. They leave out the longitudinal shift, anharmonicity and the rest of the zone, so they can't show that a crystal is stable. Against 15 or more crystals' measurements, r²SCAN's and HSE06's highest frequency was typically 2 or 3% off, more if soft. Our DFT code gives the force constants, or VASP the forces on displaced atoms, from which our own scripts take them. The scripts impose the crystal's symmetry and the acoustic sum rule, and find the modes."}, "notes": ["VASP calculated the vibrations at Γ from displacements in LAK, for the relaxed crystal."], "structure": {"cell": {"a": 3.929, "c": 17.46}, "sites": [["Cd", "3a", 0, 0, 0], ["Cl", "6c", 0, 0, 0.2516]], "relaxed_in": "LAK", "starting_structure": "a measured one from the Crystallography Open Database"}, "values": {"lowest_optical_vibration_at_Γ_in_cm⁻¹": 129, "highest_vibration_at_Γ_without_the_longitudinal_shift_in_cm⁻¹": 224}, "notes_on_the_results": {"notes": ["Optical vibrations at Γ in cm⁻¹, each with the element that has the largest share of its kinetic energy: 129 (×2, 100% Cl), 148 (×2, 61% Cl), 194 (61% Cl), 224 (100% Cl). In a polar crystal these are the transverse frequencies.", "Each element's frequency in cm⁻¹, if one of its atoms moved in every primitive cell, all in step, with the other atoms held, as a root mean square over sites and directions: Cd 103 and Cl 149. That leaves out the forces between an atom and its own copies, the nearest 3.9 Å away, so an atom that moved alone could be far faster. The root mean square of all the frequencies at Γ, with the three acoustic ones as zero, is 135 cm⁻¹."]}, "run_times": {"this_calculation": ["VASP, LAK forces in one displaced cell for Γ phonons, 4 runs (3 atoms, 108 k-points): 27 to 31 s each on 16 vCPUs, summing to 1.9 min."]}}